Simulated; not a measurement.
{"formula": "Pr2ReO5", "space_group": "I4/m", "property": "Bader charges", "method": {"name": "r²SCAN, with Bader's analysis of the density", "program": "our DFT code", "known_error": "In our tests on ten compounds of lanthanides with 4f in the core, our DFT code's charge on the lanthanide was 0.03 to 0.08 e higher than VASP's, and no other element's differed by more."}, "notes": ["Sites are numbered by element in the order of the structure's list, and are given only where an element's atoms differ by 0.05 e or more.", "A Bader charge is not an oxidation state: in a salt it's usually smaller, and in an alloy it also counts how the atoms share the space.", "Our own script averages the atoms' charges, and gives any maximum of the density on a bond between two like atoms of a non-metal or metalloid to those atoms.", "The values leave out spin–orbit coupling.", "The remaining notes are on the crystal's structure and ground state.", "Pr is calculated as trivalent, with its 4f electrons held in the core, so their moment and levels are left out. Its PAW file is pslibrary's, regenerated with an added f projector that was set by agreement with VASP.", "Pr's filled 4f level can really lie above the anions' bands, and narrow the gap greatly.", "The gap in r²SCAN is typically 20 to 30% too narrow, by our tests.", "With spin–orbit coupling a gap in r²SCAN is usually too narrow, so it needn't be nearer the real one than the gap without.", "The ground state's values with spin–orbit coupling are our DFT code's without it, plus the changes that VASP finds in r²SCAN, since our DFT code can't add it with our PAW files that hold 4f electrons in the core."], "caution": "The crystal's structure or ground state is in some doubt; see the notes after the results.", "values": {"mean_charges_e": {"Pr": 2.27, "Re": 1.94, "O": -1.3}, "charges_of_unlike_sites_e": {"O1": -1.41, "O2": -1.27}, "mean_basin_volumes_Å3": {"Pr": 17.0, "Re": 13.2, "O": 14.1}}, "structure": {"cell": {"a": 8.894, "c": 5.965}, "sites": [["Pr", "8h", 0.1055, 0.3189, 0], ["Re", "4e", 0, 0, 0.3126], ["O", "4d", 0, 0.5, 0.25], ["O", "16i", 0.0952, 0.8119, 0.243]], "relaxed_in": "r²SCAN", "starting_structure": "a guess, made by putting other elements into another crystal's structure, and relaxing or resizing it with learned potentials"}, "ground_state": {"method": "r²SCAN", "program": "our DFT code", "energy_above_hull_meV_per_atom": 0, "magnetic_order_without_4f_moments": "none"}, "notes_on_the_results": {"notes": ["The remaining notes are on the crystal's structure and ground state.", "The ground state's band edges weren't searched for again with spin–orbit coupling, so its gap with that may be too wide."]}, "run_times": {"this_property": ["Our DFT code, r²SCAN single point with Bader charges (16 atoms, 180 k-points): 30 s on 4 vCPUs (Intel Xeon)."]}}